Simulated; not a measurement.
{"formula": "AuGeSiP3", "space_group": "Cm", "property": "Seebeck coefficient against doping and temperature", "of": {"carriers": "holes"}, "method": {"name": "Boltzmann equation at a constant relaxation time, on HSE06's bands with spin–orbit coupling, as our own script fitted them to its levels and r²SCAN's", "program": "The DFT code and BoltzTraP2 26.3.1", "known_error": "In our tests on five undoped semimetals at 300 K, it had the wrong sign in two, and missed the measured coefficients by 8 to 79 μV/K, while it gave another, Fe₂VAl, a false gap of about 1 eV. In later tests with the DFT code on ScAs and WSi₂, whose bands overlap by over 1 eV, it had the right signs, and missed their small coefficients by up to 7 μV/K. Our only test on a doped crystal whose bands overlap by over 0.1 eV in r²SCAN was Cu₃SbSe₄, which is really a semiconductor, and there it missed measured coefficients by up to 370 μV/K."}, "notes": ["BoltzTraP2 interpolated the bands from 496 k-points that symmetry leaves distinct, and misses further points near the edges by about 6 meV.", "Each mass is that of one parabolic band with as many holes and the same conductivity or Seebeck coefficient. Those are of the holes alone, and count the undoped crystal's own among them.", "While one sign of carrier conducts, the coefficient depends on how the relaxation time changes with energy, and not on its length. The second set of values has scattering in proportion to the density of states, which in doped crystals missed measurements by more, nearly always falling short, and sometimes had the wrong sign.", "Doping only moves the Fermi level in the static crystal's bands, which is crude at 10²¹ per cm³. Phonon drag and polarons are left out, and whether the crystal can be so doped or so heated isn't calculated."], "caution": "Some of these results are doubtful; see the notes after them.", "values": {"net_doping_per_cm3": [1e+18, 1e+19, 1e+20, 1e+21], "seebeck_coefficient_microvolt_per_K": {"300 K": [-21, 59, 143, 18], "600 K": [-38, -16, 120, 36], "900 K": [-48, -38, 46, 55]}, "seebeck_coefficient_with_scattering_by_density_of_states_microvolt_per_K": {"300 K": [-66, -56, 103, 6], "600 K": [-18, -11, 69, 14], "900 K": [2, 7, 48, 24]}, "seebeck_coefficient_by_axis_microvolt_per_K": {"best conducting": {"300 K": [-7, 77, 143, 18], "600 K": [-44, -21, 120, 37], "900 K": [-59, -49, 40, 57]}, "second": {"300 K": [-100, -8, 152, 17], "600 K": [-40, -8, 153, 35], "900 K": [13, 26, 112, 50]}, "third": {"300 K": [34, 46, 114, 10], "600 K": [13, 6, 26, 24], "900 K": [-36, -38, -24, 37]}}, "conductivity_over_relaxation_time_1e18_per_ohm_m_s": {"300 K": [1.5, 1.5, 5.9, 52], "600 K": [5.6, 5.5, 7.8, 51], "900 K": [12, 12, 12, 49]}, "conductivity_over_relaxation_time_by_axis_1e18_per_ohm_m_s": {"best conducting": {"300 K": [3.2, 3.4, 14, 120], "600 K": [13, 13, 18, 120], "900 K": [28, 28, 29, 120]}, "second": {"300 K": [0.88, 0.78, 2.9, 28], "600 K": [2.5, 2.5, 3.8, 27], "900 K": [4.6, 4.6, 5.5, 26]}, "third": {"300 K": [0.41, 0.43, 0.89, 6.2], "600 K": [1.4, 1.4, 1.4, 6.0], "900 K": [2.5, 2.5, 2.4, 5.7]}}, "undoped_seebeck_coefficient_microvolt_per_K": {"300 K": -30, "600 K": -41, "900 K": -49}, "undoped_seebeck_coefficient_with_scattering_by_density_of_states_microvolt_per_K": {"300 K": -66, "600 K": -19, "900 K": 2}, "undoped_seebeck_coefficient_by_axis_microvolt_per_K": {"best conducting": {"300 K": -16, "600 K": -46, "900 K": -60}, "second": {"300 K": -106, "600 K": -43, "900 K": 12}, "third": {"300 K": 29, "600 K": 14, "900 K": -36}}, "undoped_conductivity_over_relaxation_time_1e18_per_ohm_m_s": {"300 K": 1.5, "600 K": 5.6, "900 K": 12}, "undoped_conductivity_over_relaxation_time_by_axis_1e18_per_ohm_m_s": {"best conducting": {"300 K": 3.2, "600 K": 13, "900 K": 28}, "second": {"300 K": 0.91, "600 K": 2.5, "900 K": 4.6}, "third": {"300 K": 0.41, "600 K": 1.4, "900 K": 2.5}}, "undoped_carriers_of_each_sign_per_cm3": {"300 K": 9.7e+18, "600 K": 3.9e+19, "900 K": 8.5e+19}, "fermi_level_below_the_valence_band_top_eV": {"300 K": [-0.03, -0.02, 0.05, 0.37], "600 K": [-0.04, -0.03, 0.03, 0.36], "900 K": [-0.03, -0.03, 0.02, 0.35]}, "conductivity_mass_in_electron_masses": {"300 K": [0.56, 0.55, 0.49, 0.54], "600 K": [0.48, 0.48, 0.46, 0.56], "900 K": [0.47, 0.47, 0.47, 0.58]}, "seebeck_mass_in_electron_masses": {"300 K": [1.5, 1.5, 1.3, 0.58], "600 K": [1.1, 1.1, 1.0, 0.61], "900 K": [0.92, 0.91, 0.88, 0.63]}, "highest_power_factor_over_relaxation_time_1e10_W_per_m_K2_s": {"300 K": 12, "600 K": 20, "900 K": 23}, "doping_at_that_power_factor_per_cm3": {"300 K": 1e+20, "600 K": 2e+20, "900 K": 4e+20}, "seebeck_coefficient_at_that_power_factor_microvolt_per_K": {"300 K": 133, "600 K": 113, "900 K": 95}, "with_a_coefficient_of_at_least_100_microvolt_per_K": {"highest_power_factor_over_relaxation_time_1e10_W_per_m_K2_s": {"900 K": 22}, "doping_at_that_power_factor_per_cm3": {"900 K": 4e+20}, "seebeck_coefficient_at_that_power_factor_microvolt_per_K": {"900 K": 100}}, "gap_of_these_bands_eV": 0.0}, "structure": {"cell": {"a": 12.633, "b": 3.796, "c": 5.508, "beta": 115.67}, "sites": [["Au", "2a", 0, 0, 0], ["Ge", "2a", 0.3338, 0, 0.3345], ["Si", "2a", 0.664, 0, 0.6634], ["P", "2a", 0.17, 0, 0.9095], ["P", "2a", 0.5036, 0, 0.2789], ["P", "2a", 0.8255, 0, 0.5839]], "relaxed_in": "r²SCAN", "starting_structure": "a calculated one from the Open Quantum Materials Database"}, "ground_state": {"method": "r²SCAN", "program": "dft", "energy_above_hull_meV_per_atom": 61, "magnetic_order": "none"}, "notes_on_the_results": {"notes": ["The bands are r²SCAN's, corrected by a fit to HSE06's own levels at 86 k-points. Near the edges the fit misses a point that is left out of it by about 14 meV, on average.", "The bands have next to no gap or overlap, against an overlap of 0.19 eV in r²SCAN with spin–orbit coupling. A narrow gap or an overlap can change much with the method, and these results with it.", "Within 0.3 eV of their top, the valence bands have maxima at the zone-boundary point k = (1, 0, 0) (one valley). Here k is in the reciprocal axes of the conventional cell. Near the valence band's top the fit misses one of HSE06's own levels by 38 meV, so a valley there may be only the fit's, and the holes' masses and coefficients may be well off. Near the conduction band's bottom the fit misses one of HSE06's own levels by 28 meV. Valleys with a barrier of under 15 meV between them count as one.", "If the real crystal has a gap, even HSE06 may leave it too narrow or closed, since the structure was relaxed without one, which can move the bonds that set it.", "The undoped crystal's own electrons and holes change the coefficient by 10 μV/K or more up to 10¹⁹ per cm³ at 300 K, up to 10²⁰ at 600 K and up to 10²⁰ at 900 K, and the second set's often at heavier doping and lower temperature too. Those values, of which some even have their sign reversed, hang on the gap, and on giving electrons and holes the same relaxation time.", "The undoped values hang on the gap, and the coefficient above all on the assumption that electrons and holes have the same relaxation time. At 900 K the two sets disagree even in its sign, so the bands alone don't settle it.", "The values without an axis are for grains of all orientations side by side. In so low a symmetry the axes are the conductivity's principal ones, which are found anew at each doping and temperature. It can conduct under 5% as well along the third as it does at best, so the coefficient there is of little use, and a few carriers of the other sign can set it.", "The highest power factor is sought among the dopings of 10¹⁷ to 10²¹ per cm³ that give the coefficient the carriers' own sign, and leave the Fermi level within 0.5 eV of the gap. At 900 K its coefficient is under 100 μV/K in size, so the carriers' own conduction of heat would leave a poor thermoelectric.", "The remaining notes are on the crystal's structure and ground state.", "The ground state's bands, in r²SCAN, touch or overlap only slightly, and that functional can close a real gap."]}, "run_times": {"this_property": ["r²SCAN+SOC single point with band energies, 7 runs (6 atoms, 432 k-points): from 9 s (bands at 25 k-points) to 39 s (bands at 120 k-points) on 16 vCPUs, summing to 2.9 min.", "Gaussian-process model of a hybrid's correction to the bands, 4 runs: 2 s each on 4 vCPUs (AMD EPYC), summing to 8 s.", "HSE06+SOC single point with band energies, 3 runs (6 atoms, 72 k-points, light settings): from 64 s (bands at 19 k-points) to 1.8 min (bands at 23 k-points) on 16 vCPUs (Intel Xeon), summing to 4.3 min.", "BoltzTraP2, band interpolation and Boltzmann transport (6 atoms, 8 bands, 496 irreducible k-points): 7 s on 4 vCPUs (AMD EPYC).", "BoltzTraP2, band interpolation and search for valleys (6 atoms, 8 bands, 496 irreducible k-points): 6 s on 4 vCPUs (AMD EPYC).", "Together these used 2.0 vCPU-hours."]}}